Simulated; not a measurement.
{"formula": "Mg14ZnMnO16", "space_group": "Pmmm", "property": "Bader charges", "method": {"name": "r²SCAN+U (U = 1.7 eV on Mn), with Bader's analysis of the density", "program": "our DFT code", "known_error": "In our tests on over 100 crystals, our DFT code's and VASP's mean charges of an element differed by 0.01 e in the median, and by about 0.3 e at most, in perchlorates, where our DFT code's match a calculation with all the electrons."}, "notes": ["Sites are numbered by element in the order of the structure's list, and are given only where an element's atoms differ by 0.05 e or more.", "A Bader charge is not an oxidation state: in a salt it's usually smaller, and in an alloy it also counts how the atoms share the space.", "Our own script averages the atoms' charges, and gives any maximum of the density on a bond between two like atoms of a non-metal or metalloid to those atoms.", "The remaining notes are on the crystal's structure and ground state.", "In our tests on oxides of divalent Mn or Ni, the gap in r²SCAN with a U was mostly too narrow, by up to 1.8 eV.", "r²SCAN+U can choose the wrong magnetic order, or give one to a crystal that really has none."], "values": {"mean_charges_e": {"Mg": 1.74, "Zn": 1.3, "Mn": 1.46, "O": -1.7}, "charges_of_unlike_sites_e": {"O1": -1.74, "O2": -1.6, "O3": -1.74, "O4": -1.65, "O5": -1.74, "O6": -1.62, "O7": -1.68, "O8": -1.7, "O9": -1.74}, "mean_basin_volumes_Å3": {"Mg": 4.5, "Zn": 8.4, "Mn": 8.9, "O": 13.9}}, "structure": {"cell": {"a": 4.229, "b": 8.45, "c": 8.464}, "sites": [["Mg", "1a", 0, 0, 0], ["Mg", "1e", 0, 0.5, 0], ["Mg", "2o", 0.5, 0.2497, 0], ["Mg", "2p", 0.5, 0.2475, 0.5], ["Mg", "2s", 0.5, 0, 0.2498], ["Mg", "2t", 0.5, 0.5, 0.2479], ["Mg", "4u", 0, 0.2487, 0.2488], ["Zn", "1c", 0, 0, 0.5], ["Mn", "1g", 0, 0.5, 0.5], ["O", "1b", 0.5, 0, 0], ["O", "1d", 0.5, 0, 0.5], ["O", "1f", 0.5, 0.5, 0], ["O", "1h", 0.5, 0.5, 0.5], ["O", "2m", 0, 0.2494, 0], ["O", "2n", 0, 0.2448, 0.5], ["O", "2q", 0, 0, 0.245], ["O", "2r", 0, 0.5, 0.2426], ["O", "4v", 0.5, 0.25, 0.2508]], "relaxed_in": "r²SCAN+U (U = 1.7 eV on Mn)", "starting_structure": "a calculated one from the Materials Project"}, "ground_state": {"method": "r²SCAN+U", "program": "our DFT code", "energy_above_hull_meV_per_atom": 13, "magnetic_order": "antiferromagnetic"}, "run_times": {"this_property": ["Our DFT code, r²SCAN+U single point with Bader charges (64 atoms, 96 k-points, spin-polarised): 91 s on 16 vCPUs (AMD EPYC)."]}}